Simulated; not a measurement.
{"formula": "Cs2Mn(SO4)2·6H2O", "space_group": "P2_1/c", "property": "band gap and magnetic moments under pressure", "method": {"name": "r²SCAN+U (U = 1.7 eV on Mn), from cells of slightly less and more volume with the shape and atoms relaxed, at 0 K", "program": "dft", "known_error": "In our tests of r²SCAN on nine mostly stiff crystals without moments, the gap's dE/d ln V was on average 1.0 eV from the measured one and its dE/dP 7 meV per GPa, though a soft crystal's error per GPa can be many times that, and those tests say nothing of a magnet's slopes."}, "notes": ["The remaining notes are on the crystal's structure and ground state.", "In our tests on oxides of divalent Mn or Ni, the gap in r²SCAN with a U was mostly too narrow, by up to 1.8 eV.", "r²SCAN+U can choose the wrong magnetic order, or give one to a crystal that really has none."], "caution": "Some of these results are doubtful; see the notes after them.", "structure": {"cell": {"a": 6.388, "b": 12.946, "c": 9.388, "beta": 107.11}, "sites": [["Cs", "4e", 0.3546, 0.1441, 0.6324], ["Mn", "2a", 0, 0, 0], ["H", "4e", 0.0247, 0.6867, 0.6576], ["H", "4e", 0.079, 0.6011, 0.7814], ["H", "4e", 0.0899, 0.1312, 0.2426], ["H", "4e", 0.3182, 0.6442, 0.5205], ["H", "4e", 0.321, 0.1023, 0.219], ["H", "4e", 0.3443, 0.5661, 0.4014], ["S", "4e", 0.2612, 0.6441, 0.1025], ["O", "4e", 0.0013, 0.1138, 0.8237], ["O", "4e", 0.0613, 0.6811, 0.1376], ["O", "4e", 0.1649, 0.1149, 0.1683], ["O", "4e", 0.2007, 0.5783, 0.9681], ["O", "4e", 0.304, 0.5704, 0.4943], ["O", "4e", 0.3919, 0.7338, 0.08], ["O", "4e", 0.3977, 0.5821, 0.2299]], "relaxed_in": "r²SCAN+U (U = 1.7 eV on Mn)", "starting_structure": "a calculated one from the Materials Project"}, "values": {"gap_slope_with_pressure_meV_per_GPa": -0.3, "gap_slope_with_log_volume_eV": 0.01, "least_direct_gap_slope_with_log_volume_eV": -0.11, "log_moment_slope_with_log_volume": 0.0, "hydrostatic_bulk_modulus_GPa": 24.9}, "ground_state": {"method": "r²SCAN+U", "program": "dft", "energy_above_hull_meV_per_atom": 0, "band_gap_eV": 4.32, "magnetic_order": "ferromagnetic", "kind_of_order_is_decided_in_this_method": false}, "notes_on_the_results": {"notes": ["With 2% less and more volume (steps of 0.02 in ln V), and the shape and atoms relaxed, in the same magnetic order, the pressure changes by +0.53 and −0.47 GPa, which is a bulk modulus of 24.9 GPa. Each 1% of volume changes a by 0.30%, b by 0.32% and c by 0.30%, and the angles too.", "The r²SCAN+U gap changes by +2 meV when squeezed and by +2 meV when stretched, so dE/d ln V is 0.01 eV and dE/dP is −0.3 meV per GPa. The two sides differ, so that slope is rough.", "The least direct gap changes by +4 meV when squeezed and by −1 meV when stretched, so its dE/d ln V is −0.11 eV and its dE/dP is 4.3 meV per GPa. The two sides differ, so that slope is rough.", "The integral of the spin density's size, which is 0.16 μB per atom, changes by 0.00% when squeezed and by 0.00% when stretched, so d ln m/d ln V is 0.00. The net moment doesn't change.", "A slope of under 1 eV in the volume is within the method's error, so even its sign is unsure.", "The remaining notes are on the crystal's structure and ground state.", "The magnetic order is undecided, since the lowest states are too close to rank with confidence.", "The gap depends on the order: in r²SCAN+U and on the same k-points, another state, with opposed spins and no net moment, has a gap that is 0.07 eV wider."]}, "run_times": {"this_property": ["r²SCAN+U relaxation in a fixed cell, 7 runs (62 atoms, 63 k-points, spin-polarised): from 73 s (4 steps) to 6.4 min (6 steps) on 16 vCPUs, summing to 21 min.", "r²SCAN+U single point with band energies, 3 runs (62 atoms, 63 k-points, bands at 35 k-points, spin-polarised): 66 s to 2.6 min each on 16 vCPUs, summing to 5.8 min.", "Together these used 7.1 vCPU-hours."]}}